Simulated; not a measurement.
{"formula": "LaO", "space_group": "I-43m", "property": "band gap", "method": {"name": "HSE06, without phonons or spin–orbit coupling", "program": "dft", "known_error": "In our tests HSE06 closed several narrow gaps, of up to 0.3 eV, and an optical one of 0.75 eV. A zero can also be false where the real crystal has a lower symmetry."}, "notes": ["The calculation keeps the crystal's symmetry, so it could miss a gap that needs orbitals or charges to order, or atoms to pair.", "The remaining notes are on the crystal's structure and ground state.", "Without a U, r²SCAN+rVV10 can turn an insulating oxide or halide with moments into a metal.", "r²SCAN+rVV10 can give a metal moments that are too large, or that the real one lacks, and can choose the wrong order."], "caution": "Some of these results are doubtful; see the notes after them.", "values": {"band_gap_eV": 0.0}, "measured": ["Measured on LaO (NaCl type, Fm-3m): band gap 0 eV (metallic, no gap)."], "structure": {"cell": {"a": 7.449}, "sites": [["La", "8c", 0.1767, 0.1767, 0.1767], ["O", "8c", 0.3578, 0.3578, 0.3578]], "relaxed_in": "r²SCAN+rVV10", "starting_structure": "a calculated one from the Alexandria database"}, "ground_state": {"method": "r²SCAN+rVV10", "program": "dft", "energy_above_hull_meV_per_atom": 117, "band_gap_eV": 0.0, "magnetic_order": "ferromagnetic", "kind_of_order_is_decided_in_this_method": false}, "notes_on_the_results": {"notes": ["HSE06 loses the moments that r²SCAN+rVV10 has, so its result is for a state without any.", "The remaining notes are on the crystal's structure and ground state.", "The crystal lies 117 meV per atom above another structure of this formula, one from the Materials Project in space group Fm-3m.", "The magnetic order is undecided, since a rougher run with opposed spins, which are slight within the atomic spheres, ended near or below parallel spins and wasn't followed up."]}, "run_times": {"this_property": ["HSE06 single point with band energies, 2 runs (8 atoms, 5×5×5 k-mesh, bands at 4 k-points, spin-polarised): 54 to 58 s each on 16 vCPUs (AMD EPYC)."]}}